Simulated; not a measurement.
{"formula": "Ti4CuAu", "space_group": "P4/mmm", "property": "relaxed structure and formation energy", "method": {"name": "r²SCAN", "program": "our DFT code", "known_error": "On alloys and other crystals with few anions or none in our tests, it missed measured formation enthalpies by 0.05 eV per atom and volumes by 1.5% on average. Its competing phases and elements may have used any of our builds. Put on one zero, their energies agreed within 0.13 meV per atom in nine of ten, but about one magnetic run in fifty ended in another state."}, "notes": ["A learned potential took the relaxation's first steps, and DFT finished it. No distortion of lower symmetry was looked for, except any that an order of spins or orbitals brings, so the crystal may be unstable against one.", "The values with spin–orbit coupling rest on a further run, with no atom moved. All the others leave it out. In our tests on six compounds, our DFT code and VASP differed by 0.01 eV per atom on average in the coupling's effect on the formation energy.", "The hull is built from a list of measured and predicted phases of these elements, in the same method. Most of those were relaxed by a learned potential and then loosely by DFT, which in a few left the potential's cell as it was.", "In our tests the cohesive energies of 22 transition metals missed by 0.4 eV per atom on average, and a compound carries its elements' errors in proportion.", "The states at the Fermi level are averaged over about 0.1 eV.", "A label such as Ti1 counts that element's sites, in the structure's order.", "The formation energy is relative to ω-Ti (lower in r²SCAN than its usual form), fcc Cu and fcc Au.", "Our list of phases has no other structure of this formula, so none was compared."], "values": {"formation_energy_eV_per_atom": -0.242, "energy_above_hull_meV_per_atom": 64, "cohesive_energy_eV_per_atom": 4.58, "band_gap_eV": 0.0, "states_at_fermi_level_per_eV_per_atom": 0.46, "unenhanced_sommerfeld_coefficient_mJ_per_K2_per_mol_of_atoms": 1.1, "density_g_per_cm3": 7.78, "volume_Å3_per_atom": 16.09, "magnetic_order": "none", "formation_energy_with_spin_orbit_eV_per_atom": -0.253, "band_gap_with_spin_orbit_eV": 0.0, "states_at_fermi_level_with_spin_orbit_per_eV_per_atom": 0.47, "dimensions_of_bonding": 3, "is_polar": false, "nearest_neighbours_Å": {"Ti–Cu": 2.69, "Ti–Ti": 2.81, "Ti–Au": 2.85}, "neighbours": {"Ti1": "8 Ti (4 at 2.81 and 4 at 2.97 Å) and 4 Au at 2.85 Å [cuboctahedron]", "Ti2": "4 Cu at 2.69 Å and 9 Ti (4 at 2.81, 4 at 2.97 and 1 at 3.36 Å)", "Cu": "8 Ti at 2.69 Å and 4 Cu at 2.97 Å [cuboctahedron]", "Au": "8 Ti at 2.85 Å and 4 Au at 2.97 Å [cuboctahedron]"}, "lowest_mixture_of_other_formulas": [{"formula": "Ti3Au", "space_group": "Pm-3n", "share_of_atoms": 0.667, "formation_energy_eV_per_atom": -0.387, "structure_is_from": "the Materials Project"}, {"formula": "TiCu", "space_group": "P4/nmm", "share_of_atoms": 0.333, "formation_energy_eV_per_atom": -0.143, "structure_is_from": "the Materials Project"}], "energy_above_that_mixture_meV_per_atom": 64}, "structure": {"cell": {"a": 2.967, "c": 10.966}, "sites": [["Ti", "2g", 0, 0, 0.3235], ["Ti", "2h", 0.5, 0.5, 0.1534], ["Cu", "1a", 0, 0, 0], ["Au", "1d", 0.5, 0.5, 0.5]], "relaxed_in": "r²SCAN", "before_relaxation": {"source": "a calculated one from the Open Quantum Materials Database", "space_group": "P4/mmm", "cell": {"a": 3, "c": 10.738}, "sites": [["Ti", "2g", 0, 0, 0.3214], ["Ti", "2h", 0.5, 0.5, 0.1538], ["Cu", "1a", 0, 0, 0], ["Au", "1d", 0.5, 0.5, 0.5]]}}, "notes_on_the_results": {"notes": ["The relaxed crystal is itself among the listed phases, one built by analogy with a form of Ti₄CuAg.", "No lower state came from starting with parallel spins."]}, "run_times": {"relaxation_and_ground_state": ["The learned potential PET-MAD, first guess at the structure, which DFT may not use (6 atoms): 17 s on 4 vCPUs (Intel Xeon).", "Our DFT code, r²SCAN single point, 5 runs (6 atoms): from 6 s (324 k-points, light settings) to 10 s (864 k-points) on 4 vCPUs (AMD EPYC), summing to 43 s.", "Our DFT code, r²SCAN relaxation (6 atoms, 392 k-points, 5 steps): 17 s on 4 vCPUs (AMD EPYC).", "Our DFT code, r²SCAN single point with band energies (6 atoms, 484 k-points, bands at 207 k-points): 13 s on 4 vCPUs (AMD EPYC).", "Our DFT code, r²SCAN single point with density of states (6 atoms, 200 k-points, 1,600-point k-mesh for the density of states): 12 s on 4 vCPUs (AMD EPYC).", "Our DFT code, r²SCAN+SOC single point with density of states (6 atoms, 200 k-points, 1,600-point k-mesh for the density of states): 14 s on 16 vCPUs (AMD EPYC).", "Together these used 11 vCPU-minutes."]}}